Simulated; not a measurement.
{"series": "Exchange of Me in MMe4 with HF, in the gas", "what_changes": "the central atom, M", "about": "These values are gathered from the members' own records, and the series may have further members that aren't given here. A pair of members is compared in the methods that have both. The methods disagree on it if two put it in opposite orders, each by more than any stated margin, and it's otherwise too close to tell if one is within that margin. Signs are counted likewise. A percentage is null where the mean size is within the margin. Agreement between methods doesn't show that they're right.", "quantities": [{"quantity": "the reaction's enthalpy at 298 K, in kJ/mol", "methods_and_checks": ["Single points, in Gaussian bases, on PBE0-D3(BJ) structures, with shared vibrational and spin–orbit terms. CCSD(T) is in a triple-zeta basis, with MP2's correction to quadruple zeta. A member may never have been made. The check that follows covers only the members that are marked as within it. On 30 measured exchange enthalpies (nearly all the mean, per ligand, of replacing all of a centre's halides, methyls or hydrides with HF or water), ωB97M-V is off by a mean of 5 kJ/mol (11%), and passes the marks that were set beforehand."], "members": [{"member": "TiMe4", "ωB97M-V": -230.6, "PBE0-D3(BJ)": -225.6, "r²SCAN-D4": -237.4, "ωB97M(2)": -234.9, "CCSD(T)": -226.9}, {"member": "ZrMe4", "ωB97M-V": -238.8, "PBE0-D3(BJ)": -230.9, "r²SCAN-D4": -241.6, "ωB97M(2)": -241.7, "CCSD(T)": -233.5}, {"member": "HfMe4", "note": "It's within the check.", "ωB97M-V": -237.4, "PBE0-D3(BJ)": -231.0, "r²SCAN-D4": -242.7, "ωB97M(2)": -238.6, "CCSD(T)": -243.3}, {"member": "SiMe4", "note": "It's within the check.", "ωB97M-V": -152.7, "PBE0-D3(BJ)": -143.6, "r²SCAN-D4": -157.8, "ωB97M(2)": -152.4, "CCSD(T)": -152.3}, {"member": "GeMe4", "note": "It's within the check.", "ωB97M-V": -98.3, "PBE0-D3(BJ)": -91.9, "r²SCAN-D4": -105.3, "ωB97M(2)": -97.9, "CCSD(T)": -90.8}, {"member": "SnMe4", "ωB97M-V": -101.3, "PBE0-D3(BJ)": -95.7, "r²SCAN-D4": -111.4, "ωB97M(2)": -101.0, "CCSD(T)": -93.6}], "agreement": {"margin": 4.0, "all methods": {"on_each_member's_sign": {"agree": 6, "disagree": 0}, "on_each_pair's_order": {"agree": 12, "disagree": 0, "too_close_to_tell": 3}}, "PBE0-D3(BJ) against ωB97M-V": {"on_each_member's_sign": {"agree": 6, "disagree": 0}, "on_each_pair's_order": {"agree": 13, "disagree": 0, "too_close_to_tell": 2}, "mean_difference": 6.73, "mean_absolute_difference_as_percent_of_the_mean_size": 3.8, "mean_absolute_difference_in_changes_between_members_as_percent_of_their_mean_size": 2.3}, "r²SCAN-D4 against ωB97M-V": {"on_each_member's_sign": {"agree": 6, "disagree": 0}, "on_each_pair's_order": {"agree": 13, "disagree": 0, "too_close_to_tell": 2}, "mean_difference": -6.18, "mean_absolute_difference_as_percent_of_the_mean_size": 3.5, "mean_absolute_difference_in_changes_between_members_as_percent_of_their_mean_size": 3.7}, "ωB97M(2) against ωB97M-V": {"on_each_member's_sign": {"agree": 6, "disagree": 0}, "on_each_pair's_order": {"agree": 12, "disagree": 0, "too_close_to_tell": 3}, "mean_difference": -1.23, "mean_absolute_difference_as_percent_of_the_mean_size": 0.9, "mean_absolute_difference_in_changes_between_members_as_percent_of_their_mean_size": 2.9}, "CCSD(T) against ωB97M-V": {"on_each_member's_sign": {"agree": 6, "disagree": 0}, "on_each_pair's_order": {"agree": 13, "disagree": 0, "too_close_to_tell": 2}, "mean_difference": 3.12, "mean_absolute_difference_as_percent_of_the_mean_size": 2.9, "mean_absolute_difference_in_changes_between_members_as_percent_of_their_mean_size": 7.6}}}, {"quantity": "the saddle point's enthalpy over the separate reactants at 298 K, in kJ/mol", "methods_and_checks": ["Single points, in Gaussian bases, on PBE0-D3(BJ) structures, with shared vibrational and spin–orbit terms. CCSD(T) is in a triple-zeta basis, with MP2's correction to quadruple zeta. A member may never have been made. The check that follows covers only the members that are marked as within it. A check on 9 measured activation energies (of β-hydride elimination from alkyls of B, Al and Ga, and of the decay of SiH4, Si2H6 and GeH4) missed its marks, as only 5 gave a saddle in PBE0. With ωB97M-V added for such saddles, 9 of the same cases give one, and ωB97M-V is off by a mean of 10 kJ/mol (6.3%), and most on Si2H6, whose saddle lies under its products. Its changes between like molecules are 83% off, and too few are clear for a verdict. Any complex of the two reactants isn't calculated here. Where a Lewis acid meets a base such as NH3 or H2O, the barrier from their complex can be higher by 100 kJ/mol or more."], "members": [{"member": "TiMe4", "note": "The saddle lies below the separate reactants, which first bind to each other.", "ωB97M-V": -8.6, "PBE0-D3(BJ)": -10.8, "r²SCAN-D4": -18.4, "ωB97M(2)": -8.8, "CCSD(T)": -7.1}, {"member": "SiMe4", "ωB97M-V": 141.2, "PBE0-D3(BJ)": 138.3, "r²SCAN-D4": 126.3, "ωB97M(2)": 149.5, "CCSD(T)": 155.3}, {"member": "GeMe4", "ωB97M-V": 140.8, "PBE0-D3(BJ)": 137.3, "r²SCAN-D4": 122.8, "ωB97M(2)": 149.0, "CCSD(T)": 158.1}, {"member": "SnMe4", "ωB97M-V": 83.5, "PBE0-D3(BJ)": 78.8, "r²SCAN-D4": 61.4, "ωB97M(2)": 90.3, "CCSD(T)": 97.3}], "agreement": {"margin": 4.0, "all methods": {"on_each_member's_sign": {"agree": 4, "disagree": 0}, "on_each_pair's_order": {"agree": 5, "disagree": 0, "too_close_to_tell": 1}}, "PBE0-D3(BJ) against ωB97M-V": {"on_each_member's_sign": {"agree": 4, "disagree": 0}, "on_each_pair's_order": {"agree": 5, "disagree": 0, "too_close_to_tell": 1}, "mean_difference": -3.32, "mean_absolute_difference_as_percent_of_the_mean_size": 3.6, "mean_absolute_difference_in_changes_between_members_as_percent_of_their_mean_size": 1.6}, "r²SCAN-D4 against ωB97M-V": {"on_each_member's_sign": {"agree": 4, "disagree": 0}, "on_each_pair's_order": {"agree": 5, "disagree": 0, "too_close_to_tell": 1}, "mean_difference": -16.2, "mean_absolute_difference_as_percent_of_the_mean_size": 17.3, "mean_absolute_difference_in_changes_between_members_as_percent_of_their_mean_size": 7.9}, "ωB97M(2) against ωB97M-V": {"on_each_member's_sign": {"agree": 4, "disagree": 0}, "on_each_pair's_order": {"agree": 5, "disagree": 0, "too_close_to_tell": 1}, "mean_difference": 5.77, "mean_absolute_difference_as_percent_of_the_mean_size": 6.3, "mean_absolute_difference_in_changes_between_members_as_percent_of_their_mean_size": 5.3}, "CCSD(T) against ωB97M-V": {"on_each_member's_sign": {"agree": 4, "disagree": 0}, "on_each_pair's_order": {"agree": 5, "disagree": 0, "too_close_to_tell": 1}, "mean_difference": 11.7, "mean_absolute_difference_as_percent_of_the_mean_size": 12.5, "mean_absolute_difference_in_changes_between_members_as_percent_of_their_mean_size": 9.4}}}]}